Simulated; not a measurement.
{"formula": "VRu", "space_group": "Pm-3m", "property": "magnetocrystalline anisotropy and orbital moments", "method": {"name": "r²SCAN with spin–orbit coupling, by second variation with a local stand-in for r²SCAN's exchange–correlation kernel in the spins' response", "program": "dft", "known_error": "On 20 ferromagnetic metals in our tests, given their measured structures and orders, it had the measured easy direction for 15 and the anisotropy constant within a factor of two for 10, but another order can reverse its sign."}, "notes": ["The finest k-mesh has 10,976 points, with 29 empty bands and a smearing of 0.1 eV.", "By its cubic symmetry the crystal has no anisotropy of second order.", "The remaining notes are on the crystal's structure and ground state.", "A real form can lie above another if it is made at high pressure or temperature. DFT can also misrank two forms, as r²SCAN puts rutile above anatase, and hcp Co above bcc.", "r²SCAN can give a metal moments that are too large, or that the real one lacks, and can choose the wrong order."], "caution": "Some of these results are doubtful; see the notes after them.", "values": {"anisotropy_constant_MJ_per_m3": null}, "structure": {"cell": {"a": 2.996}, "sites": [["V", "1a", 0, 0, 0], ["Ru", "1b", 0.5, 0.5, 0.5]], "relaxed_in": "r²SCAN", "starting_structure": "a measured one from the Crystallography Open Database"}, "ground_state": {"method": "r²SCAN", "program": "dft", "energy_above_hull_meV_per_atom": 17, "magnetic_order": "ferromagnetic"}, "notes_on_the_results": {"notes": ["The cell in which it was calculated lacks the crystal's cubic symmetry, so the constant below is only that cell's error, and isn't given as a value.", "Spin–orbit coupling is added to the collinear state by second variation. In r²SCAN the spin moments within atomic spheres are V 0.94, Ru −0.20 μB. The net spin moment gives μ₀M = 0.36 T.", "The spins come out lying in the plane at right angles to c. Along c they cost 0.0000 meV per magnetic atom more, so K = −0.0002 MJ/m³, to within about 0.0362 from the k-points and their smearing. K is too near its error, so which direction is easier isn't settled.", "In meV per magnetic atom, the energy along a less that along c is made of +0.0000 from spin–orbit coupling in second variation and +0.0000 from the dipolar fields of every atom's moment (without a sample's shape). Half the change in each element's spin–orbit energy is V +0.0000, Ru −0.0001. That splits what two elements cause together equally between them, and would add up to the first part if second order were exact.", "Orbital moments within atomic spheres, in second variation, with the spins along c and then along a, and positive where parallel to the atom's spin: V −0.007 and −0.007; Ru 0.014 and 0.014 μB.", "The anisotropy field 2|K|/M would be 0.0016 T, but no field, magnetic hardness or energy product is given as a value, since K's sign isn't settled.", "The DFT code's own check of how the spins respond is poor here, so second variation may be far off a self-consistent result.", "The remaining notes are on the crystal's structure and ground state.", "The crystal's relaxation began in space group P4/mmm with 2 atoms in the primitive cell, and ended within 0.03 Å of the higher symmetry of space group Pm-3m.", "Another structure of this formula, one from OQMD in space group Pmma, lies 6 meV per atom below the crystal."]}, "run_times": {"this_property": ["r²SCAN single point with force-theorem magnetic anisotropy, 2 runs (2 atoms, 1,372 k-points, spin-polarised): 9 s and 28 s (10,976-point k-mesh for the non-self-consistent bands) on 4 vCPUs (AMD EPYC).", "pymatgen, Ewald sums of magnetic dipoles: 1 s on 4 vCPUs (AMD EPYC).", "Together these used 2.5 vCPU-minutes."]}}